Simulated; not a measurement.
{"formula": "Dy2S3", "space_group": "Pnma", "property": "lattice thermal conductivity", "of": {"temperature_K": 300}, "method": {"name": "the phonons' Boltzmann equation with three-phonon, four-phonon and isotope scattering, and wave-like tunnelling between branches, on forces from r²SCAN", "program": "Our DFT code, phono3py 4.13 and FourPhonon 1.3, with our own scripts for the force constants", "known_error": "In our test of r²SCAN near 300 K on 44 crystals that are bonded in three dimensions, it lay typically 13% above single crystals' measured values and 50% above polycrystals', and one in ten was off by a factor of 2."}, "notes": ["The conductivity is a mean over directions, for the perfect lattice as it is at 0 K, whether or not that survives to this temperature.", "The force constants were fitted to the forces in 70 randomly displaced supercells, with Born charges found by perturbation theory in our DFT code with r²SCAN.", "The strongest bonds set the cubic forces' share, which says little of a loosely held atom.", "The carriers' medians are weighted by the heat that each mode carries, and that of the free path needn't be the product of the other two. These medians follow whichever modes still carry the heat, so more scattering can raise them.", "The carriers' speed along a direction is only its part that way, and the figures that name no direction are of the mean.", "Branches are counted from the lowest at each wavevector.", "The phonons' mesh has 315 wavevectors, and a listed mode's share of the heat is that of all its equivalent wavevectors together. The modes nearest Γ also stand for the longer waves that the mesh misses, so their shares, and those of the lowest frequencies, depend on the mesh.", "Tunnelling between branches is in the conductivity, and is left out of the shares of the heat and of the medians.", "The 4f levels of Dy, which scatter phonons and hold heat in a real crystal, are left out.", "An element's sites are numbered in the order in which the structure lists them.", "Wavevectors q are in the reciprocal axes of the conventional cell.", "Our tests of these vibrations against measurement had no crystal with a partly filled 4f shell in the core.", "The remaining notes are on the crystal's structure and ground state.", "A real form can lie above another if it is made at high pressure or temperature. DFT can also misrank two forms, as r²SCAN puts rutile above anatase, and hcp Co above bcc.", "Dy is calculated as trivalent, with its 4f electrons held in the core, so their moment and levels are left out. Its PAW file is pslibrary's, regenerated with an added f projector that was set by agreement with VASP."], "caution": "The crystal's structure or ground state is in some doubt; see the notes after the results.", "values": {"conductivity_W_per_m_K": 2.5, "conductivity_by_axis_W_per_m_K": {"a": 2.0, "b": 3.9, "c": 1.7}, "isotopically_pure_conductivity_W_per_m_K": 2.5, "conductivity_in_100_nm_grains_W_per_m_K": 1.9, "conductivity_by_axis_within_one_100_nm_grain_W_per_m_K": {"a": 1.5, "b": 3.0, "c": 1.3}, "frequency_below_which_heat_is_carried_in_100_nm_grains_cm-1": {"50%": 64, "90%": 137}, "percent_of_heat_by_the_lowest_three_branches_in_100_nm_grains": 38, "lattice_thermal_diffusivity_mm2_per_s": 1.4, "isochoric_heat_capacity_MJ_per_m3_K": 1.79, "heat_carriers": {"median_free_path_nm": 22, "median_speed_km_per_s": 2.2, "median_lifetime_ps": 8.5, "percent_of_heat_capacity_that_carries_half_the_heat": 1.0}, "heat_carriers_along_the_best_direction": {"median_speed_km_per_s": 1.6, "median_lifetime_ps": 7.1, "percent_of_heat_capacity_that_carries_half_the_heat": 1.2}, "heat_carriers_along_the_worst_direction": {"median_speed_km_per_s": 1.8, "median_lifetime_ps": 12, "percent_of_heat_capacity_that_carries_half_the_heat": 0.3}, "frequency_below_which_heat_is_carried_cm-1": {"50%": 51, "90%": 127}, "percent_of_heat_by_frequency_cm-1": {"0 to 20": 9, "20 to 40": 27, "40 to 60": 21, "60 to 80": 13, "80 to 100": 10, "100 to 120": 7, "120 to 140": 5, "140 to 160": 1, "160 to 180": 0, "180 to 200": 1, "over 200": 5}, "percent_of_heat_by_branch": {"1": 16, "2": 18, "3": 14, "4": 5, "5": 9, "6": 1, "7 to 60": 37}, "modes_that_carry_the_most_heat": [{"branch": 3, "at": "q = (0, 1/15, 0)", "equivalent_wavevectors": 2, "frequency_cm-1": 29, "speed_km_per_s": 5.0, "lifetime_ps": 49, "percent_of_heat": 4.9}, {"branch": 2, "at": "q = (1/7, 1/15, 1/3)", "equivalent_wavevectors": 8, "frequency_cm-1": 31, "speed_km_per_s": 2.6, "lifetime_ps": 24, "percent_of_heat": 2.5}, {"branch": 3, "at": "q = (1/7, 1/15, 0)", "equivalent_wavevectors": 4, "frequency_cm-1": 40, "speed_km_per_s": 4.4, "lifetime_ps": 15, "percent_of_heat": 2.3}, {"branch": 5, "at": "q = (1/7, 0, 1/3)", "equivalent_wavevectors": 4, "frequency_cm-1": 45, "speed_km_per_s": 4.1, "lifetime_ps": 14, "percent_of_heat": 2.1}, {"branch": 3, "at": "q = (1/7, 0, 0)", "equivalent_wavevectors": 2, "frequency_cm-1": 27, "speed_km_per_s": 3.9, "lifetime_ps": 27, "percent_of_heat": 2.0}, {"branch": 5, "at": "q = (1/7, 1/15, 1/3)", "equivalent_wavevectors": 8, "frequency_cm-1": 52, "speed_km_per_s": 3.9, "lifetime_ps": 8.3, "percent_of_heat": 2.0}, {"branch": 5, "at": "q = (0, 1/15, 1/3)", "equivalent_wavevectors": 4, "frequency_cm-1": 43, "speed_km_per_s": 3.8, "lifetime_ps": 14, "percent_of_heat": 1.9}, {"branch": 2, "at": "q = (0, 1/15, 0)", "equivalent_wavevectors": 2, "frequency_cm-1": 16, "speed_km_per_s": 2.7, "lifetime_ps": 58, "percent_of_heat": 1.7}], "heat_capacity_weighted_anharmonic_linewidth_percent_of_frequency": 2.2, "cubic_forces_at_classical_thermal_displacements_percent_of_harmonic": 15, "four_phonon_percent_of_heat_carrying_phonons_scattering": 7, "tunnelling_percent_of_conductivity": 9}, "structure": {"cell": {"a": 7.303, "b": 3.876, "c": 15.158}, "sites": [["Dy", "4c", 0.1392, 0.25, 0.2049], ["Dy", "4c", 0.2661, 0.25, 0.9575], ["S", "4c", 0.0105, 0.25, 0.3927], ["S", "4c", 0.1521, 0.25, 0.7816], ["S", "4c", 0.377, 0.25, 0.5679]], "relaxed_in": "r²SCAN", "starting_structure": "a measured one from the Crystallography Open Database"}, "ground_state": {"method": "r²SCAN", "program": "our DFT code", "energy_above_hull_meV_per_atom": 13, "magnetic_order_without_4f_moments": "none"}, "notes_on_the_results": {"notes": ["The conductivity would be 7% higher without four-phonon scattering, and 1% lower in the relaxation-time approximation.", "Our own correction for the longest sound waves, which phono3py's mesh samples poorly, gives 12% of the conductivity.", "The grains' walls are taken to scatter every phonon. The conductivity in grains includes 0.23 W/(m K) of tunnelling, which was calculated again with the walls' scattering added to the modes' widths. The values by axis within one grain include tunnelling.", "Tunnelling isn't calculated again for the mean values without four-phonon scattering and with one isotope of each element, but is held at 0.23 W/(m K).", "By the fitted force constants, the lowest optical mode at Γ is 42 cm⁻¹, moving the atoms mostly along a, with 90% of its kinetic energy on Dy (82% on Dy1); and the lowest mode of the waves that double the cell, at q = (0, 0, 1/2), is 28 cm⁻¹, moving the atoms mostly along b, with 78% of its kinetic energy on Dy (40% on Dy2 and 38% on Dy1) and 22% on S. Under 40 cm⁻¹ the fit can be off by tens of cm⁻¹, and can hide a weak instability. A mode can be low because its atoms are heavy, so these shares needn't show which atom is held most loosely.", "A separate calculation of its harmonic spectrum, by frozen waves, found no imaginary mode at its own wavevectors.", "The remaining notes are on the crystal's structure and ground state.", "The crystal lies 13 meV per atom above another structure of this formula, one built by analogy with a form of Tm₂S₃, in space group Ia-3.", "At its size, the gap in r²SCAN is typically 20 to 40% too narrow, by our tests, and can be under half the real one."]}, "run_times": {"this_property": ["Drawing of randomly displaced supercells: 2 s on 4 vCPUs (AMD EPYC).", "Our DFT code, r²SCAN single point, 74 runs: from 10 s (60 atoms, 5 k-points) to 59 s (100 atoms, 12 k-points) on 16 vCPUs (AMD EPYC), summing to 27 min.", "Our DFT code, r²SCAN DFPT permittivity and Born charges with their ground state (20 atoms, 48 k-points, 384-point k-mesh for the field's response in a reduced basis): 3.3 min on 16 vCPUs (AMD EPYC).", "phono3py and FourPhonon, phonon Boltzmann transport with three-phonon scattering and randomly sampled four-phonon processes, after a fit of force constants to given forces (20 atoms, 315 three-phonon q-points): 3.5 min on 16 vCPUs (AMD EPYC).", "Together these used 9.0 vCPU-hours."]}}